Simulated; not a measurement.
{"formula": "Y2Au3Ga2", "space_group": "C2/m", "property": "optical response and colour of a metal", "method": {"name": "r²SCAN", "program": "dft", "known_error": "In our tests on 21 metals, its reflectance near 633 nm missed the measured one by 4 percentage points in the median, but by 19 to 28 in copper, TiN and AuAl₂, and in an earlier test by 38 in VN."}, "notes": ["The spectrum is that of independent particles, without local fields or spin–orbit coupling. The free electrons' damping isn't calculated, but taken as 0.1 eV. The transitions between bands are smeared by 0.1 eV, and their lifetimes, which would smooth peaks and dips, are left out.", "A reflectance is a flat surface's at normal incidence, and the colour is that of its mirror reflection in daylight. They and ε are means over polarisations. The film is free-standing and has that mean ε, and the sunlight is AM1.5G. The sphere is far smaller than the wavelength, and a value for a range is a mean over photon energy.", "r²SCAN puts the filled d bands of Au too high, so any transitions from them begin too low, in a true metal by some tenths of an eV.", "The lowest plasmon is taken as the first energy at which ε₁ rises through zero with an ε₂ under 2, or under 5 if that zero is sharp. The strongest peak of energy loss can lie far higher. Over 8 eV ε₁ often grazes zero, so the plasmon can be many eV wide, and another zero could have counted. Its energy hasn't been tested against measurement."], "values": {"unscreened_plasma_energy_of_free_electrons_eV": 3.93, "least_unscreened_plasma_energy_over_polarisations_eV": 2.44, "polarisation_of_plasmon_and_onset": "in the direction in which the crystal conducts best", "lowest_plasmon_eV": 13.07, "interband_onset_eV": null, "reflectance_percent": {"450 nm": 53, "550 nm": 57, "633 nm": 58, "650 nm": 59}, "permittivity_at_633_nm": {"ε1": -2.9, "ε2": 21}, "interband_ε2": {"0.5 eV": 47, "0.75 eV": 40, "1 eV": 32, "1.25 eV": 29, "1.5 eV": 26, "2 eV": 21, "3 eV": 11, "5 eV": 7.7}, "plasmonic_quality_−ε1/ε2_at_633_nm": 0.14, "colour_CIELAB": {"L*": 80, "a*": -1, "b*": 3, "C*": 4}, "sunlight_absorbed_by_an_opaque_piece_percent": 41, "daylight_through_a_10_nm_film_percent": 23, "width_of_hyperbolic_range_eV": 0.0, "absorption_of_a_small_sphere_in_water_um2_per_um3": {"400 to 700 nm": 17, "700 to 1350 nm": 5.0}, "mean_interband_ε2_from_800_to_2500_nm": 34}, "structure": {"cell": {"a": 10.531, "b": 4.08, "c": 7.175, "beta": 114.74}, "sites": [["Y", "4i", 0.3653, 0, 0.2321], ["Au", "2a", 0, 0, 0], ["Au", "4i", 0.1157, 0, 0.437], ["Ga", "4i", 0.3465, 0, 0.7922]], "relaxed_in": "r²SCAN", "starting_structure": "a calculated one from the Alexandria database"}, "ground_state": {"method": "r²SCAN", "program": "dft", "energy_above_hull_meV_per_atom": 70, "magnetic_order": "none"}, "notes_on_the_results": {"notes": ["The free electrons' plasma energy is 3.93 eV (5.2 along b, 3.7 along a and 2.4 perpendicular to the ab plane). The plasmon is given for light polarised in the direction in which the crystal conducts best. That polarisation's ε₁ first rises through zero at 1.08 eV, but with an ε₂ of 23 that is too damped to count as a plasmon. The lowest zero that is sharp, or has little loss, is the plasmon at 13.07 eV.", "For light polarised in the direction in which the crystal conducts best, the ε₂ of the transitions between bands is already over 1 at 0.3 eV, the lowest energy that is looked at, so no onset is given. A clear window, in which it stays under 1 just above the plasmon, is looked for only where the plasmon lies under 5 eV.", "At 633 nm, by axis, ε is −8.2 + 22i along b, −5.3 + 21i at 57° from a and 4.8 + 21i at 32° from c. Depending on the polarisation, the reflectance runs from 51 to 63%, a contrast of 12 points.", "The absorption of a small sphere of it in water has no strong, clear peak between 0.5 and 5 eV, but rises to 61 μm² per μm³ by 5 eV. The sphere's plasmon needs ε₁ near −3.5 and a small ε₂.", "From 3.38 eV to 5.38 eV, ε₁ is negative for one polarisation and positive for another, and that is the widest of several such stretches. But to count as hyperbolic it has to be larger in size than ε₂ in both, and no such range is 0.05 eV wide. Within that stretch it comes nearest at 4.08 eV, where ε is −3.3 + 8.6i nearly perpendicular to the ab plane and 1.5 + 7.1i along b."]}, "run_times": {"this_property": ["r²SCAN single point with independent-particle optics (7 atoms, 450 k-points, 105 bands, k·p interpolation between the k-points): 2.0 min on 4 vCPUs (Intel Xeon)."]}}